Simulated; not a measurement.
{"formula": "Cs3InSb2", "space_group": "Ibam", "property": "relaxed structure and formation energy", "method": {"name": "r²SCAN+rVV10", "program": "dft"}, "notes": ["The values with spin–orbit coupling rest on a further run, with no atom moved. All the others leave it out.", "The hull is built from a list of measured and predicted phases of these elements, in the same method. Most of those were relaxed by a learned potential and then loosely by DFT, which in a few left the potential's cell as it was.", "A label such as Cs1 counts that element's sites, in the structure's order.", "The formation energy is relative to bcc Cs, fcc In and rhombohedral Sb.", "Our list of phases has no other structure of this formula, so none was compared.", "Without spin–orbit coupling, a narrow gap in r²SCAN+rVV10 of a compound of Sb, Te, Hg or Tl can be too wide as well as too narrow."], "values": {"formation_energy_eV_per_atom": -0.611, "energy_above_hull_meV_per_atom": 0, "cohesive_energy_eV_per_atom": 2.37, "band_gap_eV": 0.93, "gap_is_direct": false, "least_direct_gap_eV": 0.94, "density_g_per_cm3": 4.56, "volume_Å3_per_atom": 45.99, "magnetic_order": "none", "formation_energy_with_spin_orbit_eV_per_atom": -0.613, "band_gap_with_spin_orbit_eV": 0.9, "least_direct_gap_with_spin_orbit_eV": 0.95, "dimensions_of_bonding": 3, "is_polar": false, "nearest_neighbours_Å": {"In–Sb": 2.93, "Cs–Sb": 3.75}, "neighbours": {"Cs1": "4 Sb at 3.77 Å and 6 Cs (2 at 3.82 and 4 at 4.18 Å)", "Cs2": "5 Sb at 3.75 to 4.36 Å, 2 In at 3.90 Å and 4 Cs (2 at 4.18 and 2 at 4.64 Å)", "In": "4 Sb at 2.93 Å, 2 In at 3.82 Å and 4 Cs at 3.90 Å", "Sb": "2 In at 2.93 Å (81° apart) and 6 Cs at 3.75 to 4.03 Å [1 more Cs at 4.36 Å]"}, "lowest_mixture_of_other_formulas": [{"formula": "Cs6InSb3", "space_group": "P2_1/m", "share_of_atoms": 0.556, "formation_energy_eV_per_atom": -0.642, "structure_is_by_analogy": true}, {"formula": "CsInSb", "space_group": "C2/m", "share_of_atoms": 0.333, "formation_energy_eV_per_atom": -0.545, "structure_is_by_analogy": true}, {"formula": "CsSb", "space_group": "P2_12_12_1", "share_of_atoms": 0.111, "formation_energy_eV_per_atom": -0.621, "structure_is_from": "the Materials Project"}], "energy_above_that_mixture_meV_per_atom": -3}, "structure": {"cell": {"a": 8.871, "b": 16.301, "c": 7.633}, "sites": [["Cs", "4a", 0, 0, 0.25], ["Cs", "8j", 0.2215, 0.3293, 0], ["In", "4b", 0.5, 0, 0.25], ["Sb", "8j", 0.1782, 0.5955, 0]], "relaxed_in": "r²SCAN+rVV10", "before_relaxation": {"source": "a calculated one from the Open Quantum Materials Database", "space_group": "Ibam", "cell": {"a": 9.175, "b": 16.49, "c": 7.801}, "sites": [["Cs", "4a", 0, 0, 0.25], ["Cs", "8j", 0.2008, 0.3257, 0], ["In", "4b", 0.5, 0, 0.25], ["Sb", "8j", 0.18, 0.5921, 0]]}}, "notes_on_the_results": {"notes": ["DFT reaches this structure both by itself and after a learned potential has taken the relaxation's first steps. No distortion of lower symmetry was looked for, except any that an order of spins or orbitals brings, so the crystal may be unstable against one.", "The relaxed crystal is itself among the listed phases, one from OQMD.", "No moments survive from a start with parallel spins.", "The band gap is indirect, from a point near k = (0, 0.5, 0) to Γ. At their nearest, the two edges' k-points lie 0.19 Å⁻¹ apart. The least direct gap lies at Γ. Here k is in the reciprocal axes of the conventional cell."], "on_the_method": {"known_error": "On compounds with a large volume per atom in our tests, it missed measured formation enthalpies by 0.06 eV per atom and volumes by 1.7% on average. Its competing phases and elements may have used any of our builds. Put on one zero, their energies agreed within 0.13 meV per atom in nine of ten, but about one magnetic run in fifty ended in another state."}}, "run_times": {"relaxation_and_ground_state": ["The learned potential PET-MAD, first guess at the structure, which DFT may not use (12 atoms): 11 s on 4 vCPUs (AMD EPYC).", "r²SCAN+rVV10 single point, 3 runs (12 atoms): from 14 s (24 k-points) to 21 s (16 k-points, spin-polarised) on 4 vCPUs (Intel Xeon), summing to 56 s.", "r²SCAN+rVV10 relaxation, 2 runs (12 atoms): 15 s (75 k-points, 2 steps) and 18 s (32 k-points, 7 steps) on 16 vCPUs (Intel Xeon).", "r²SCAN+rVV10 relaxation (12 atoms, 16 k-points, 4 steps): 22 s on 4 vCPUs (Intel Xeon).", "r²SCAN+rVV10 single point with band energies (12 atoms, 48 k-points, bands at 62 k-points): 10 s on 16 vCPUs (AMD EPYC).", "r²SCAN+rVV10 single point with band energies (12 atoms, 48 k-points, bands at 11 k-points): 26 s on 4 vCPUs (Intel Xeon).", "r²SCAN+rVV10+SOC single point with band energies (12 atoms, 24 k-points, bands at 12 k-points): 9 s on 16 vCPUs (AMD EPYC).", "Together these used 22 vCPU-minutes."]}}